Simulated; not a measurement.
{"formula": "TiCo4In", "space_group": "F-43m", "property": "optical response and colour of a metal", "method": {"name": "r²SCAN", "program": "dft", "known_error": "In our tests on 21 metals, its reflectance near 633 nm missed the measured one by 4 percentage points in the median, but by 19 to 28 in copper, TiN and AuAl₂, and in an earlier test by 38 in VN."}, "notes": ["The spectrum is that of independent particles, without local fields or spin–orbit coupling. The free electrons' damping isn't calculated, but taken as 0.1 eV. The transitions between bands are smeared by 0.1 eV, and their lifetimes, which would smooth peaks and dips, are left out.", "A reflectance is a flat surface's at normal incidence, and the colour is that of its mirror reflection in daylight. They and ε are means over polarisations. The film is free-standing and has that mean ε, and the sunlight is AM1.5G. The sphere is far smaller than the wavelength, and a value for a range is a mean over photon energy.", "These are the figures of the magnetic order that is given, and can change much with that order. The plasma energy and colour can be far off if the moments are false.", "The lowest plasmon is taken as the first energy at which ε₁ rises through zero with an ε₂ under 2, or under 5 if that zero is sharp. The strongest peak of energy loss can lie far higher. Over 8 eV ε₁ often grazes zero, so the plasmon can be many eV wide, and another zero could have counted. Its energy hasn't been tested against measurement.", "The remaining notes are on the crystal's structure and ground state.", "r²SCAN puts the magnetic metals Cr, Fe and Co too low in energy beside many of their compounds, so one that has been made can seem unstable, most of all where that element is among its competing phases.", "r²SCAN can give a metal moments that are too large, or that the real one lacks, and can choose the wrong order."], "values": {"unscreened_plasma_energy_of_free_electrons_eV": 3.45, "lowest_plasmon_eV": 14.76, "interband_onset_eV": null, "reflectance_percent": {"450 nm": 56, "550 nm": 58, "633 nm": 62, "650 nm": 62}, "permittivity_at_633_nm": {"ε1": -4.9, "ε2": 26}, "interband_ε2": {"0.5 eV": 64, "0.75 eV": 47, "1 eV": 52, "1.25 eV": 52, "1.5 eV": 34, "2 eV": 26, "3 eV": 17, "5 eV": 7.2}, "plasmonic_quality_−ε1/ε2_at_633_nm": 0.19, "colour_CIELAB": {"L*": 81, "a*": 2, "b*": 2, "C*": 2}, "sunlight_absorbed_by_an_opaque_piece_percent": 37, "daylight_through_a_10_nm_film_percent": 19, "absorption_of_a_small_sphere_in_water_um2_per_um3": {"400 to 700 nm": 13, "700 to 1350 nm": 3.5}, "mean_interband_ε2_from_800_to_2500_nm": 49}, "structure": {"cell": {"a": 6.814}, "sites": [["Ti", "4a", 0, 0, 0], ["Co", "16e", 0.6259, 0.6259, 0.6259], ["In", "4c", 0.25, 0.25, 0.25]], "relaxed_in": "r²SCAN", "starting_structure": "a calculated one from the Alexandria database"}, "ground_state": {"method": "r²SCAN", "program": "dft", "energy_above_hull_meV_per_atom": 61, "magnetic_order": "ferrimagnetic"}, "notes_on_the_results": {"notes": ["The mean ε₁ first rises through zero at 0.46 eV, but with an ε₂ of 75 that is too damped to count as a plasmon. The lowest zero that is sharp, or has little loss, is the plasmon at 14.76 eV.", "Up to 8 eV, the mean ε₂ of the transitions between bands has a local peak of 56 at 1.1 eV. It is already over 1 at 0.3 eV, the lowest energy that is looked at, so no onset is given. A clear window, in which it stays under 1 just above the plasmon, is looked for only where the plasmon lies under 5 eV.", "The absorption of a small sphere of it in water has no strong, clear peak between 0.5 and 5 eV, but rises to 73 μm² per μm³ by 5 eV. The sphere's plasmon needs ε₁ near −3.5 and a small ε₂."]}, "run_times": {"this_property": ["r²SCAN single point with independent-particle optics (6 atoms, 10×10×10 k-mesh, 101 bands, k·p interpolation between the k-points, spin-polarised): 75 s on 4 vCPUs (AMD EPYC)."]}}